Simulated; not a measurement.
{"formula": "Pr2Pd3Ge5", "space_group": "Ibam", "property": "plasma frequency and Fermi velocity", "method": {"name": "r²SCAN", "program": "Our DFT code and BoltzTraP2 26.3.1", "known_error": "In our tests on 28 metals, its plasma frequencies missed the measured ones by 13% in the median and were mostly too high, most of all in the magnets Fe and FeSn, at 1.7 and 2.6 times the measured."}, "notes": ["BoltzTraP2 interpolated the bands from 1718 irreducible k-points. The sums over the Fermi surface are at 300 K, without spin–orbit coupling. The plasma frequency is Drude's, unscreened. All electrons are taken to have one mean free path λ, which isn't calculated. Correlations that make electrons heavier are left out.", "The remaining notes are on the crystal's structure and ground state.", "Pr is calculated as trivalent, with its 4f electrons held in the core, so their moment and levels are left out. Its PAW file is pslibrary's, regenerated with an added f projector that was set by agreement with VASP."], "structure": {"cell": {"a": 10.199, "b": 12.123, "c": 6.225}, "sites": [["Pr", "8j", 0.2331, 0.3706, 0], ["Pd", "4a", 0, 0, 0.25], ["Pd", "8j", 0.1084, 0.6394, 0], ["Ge", "4b", 0.5, 0, 0.25], ["Ge", "8g", 0, 0.2258, 0.25], ["Ge", "8j", 0.154, 0.1072, 0]], "relaxed_in": "r²SCAN", "starting_structure": "a calculated one from the Open Quantum Materials Database"}, "values": {"plasma_frequency_eV": 3.09, "rms_fermi_velocity_1e5_m_per_s": 4.64, "resistivity_times_mean_free_path_1e-16_ohm_m2": 27.1, "lowest_plasma_frequency_eV": 2.46, "highest_plasma_frequency_eV": 3.45, "resistivity_times_mean_free_path_along_best_axis_1e-16_ohm_m2": 22.4, "resistivity_times_mean_free_path_along_worst_axis_1e-16_ohm_m2": 42.0}, "ground_state": {"method": "r²SCAN", "program": "our DFT code", "energy_above_hull_meV_per_atom": 0, "magnetic_order_without_4f_moments": "none"}, "notes_on_the_results": {"notes": ["The plasma frequency is 3.45 eV along c, 3.25 along b and 2.46 along a, with a root mean square of 3.09. On their own k-mesh, these sums have 0.32 states per eV and atom at the Fermi level.", "The resistivity times λ is 22.4 × 10⁻¹⁶ Ω m² along c, 23.6 along b and 42.0 along a, with a harmonic mean of 27.1."]}, "run_times": {"this_property": ["Our DFT code, r²SCAN single point with band energies, 10 runs (20 atoms, 144 k-points): from 20 s (bands at 51 k-points) to 2.7 min (bands at 859 k-points) on 16 vCPUs (AMD EPYC), summing to 13 min.", "BoltzTraP2, band interpolation and Boltzmann transport, 5 runs (20 atoms, 6 bands): from 4 s (51 irreducible k-points) to 23 s (1,718 irreducible k-points) on 4 vCPUs, summing to 45 s.", "Together these used 3.5 vCPU-hours."]}}